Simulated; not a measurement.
{"formula": "UMoC2", "space_group": "Pnma", "property": "plasma frequency and Fermi velocity", "method": {"name": "r²SCAN", "program": "The DFT code and BoltzTraP2 26.3.1", "known_error": "In our tests on 28 metals, its plasma frequencies missed the measured ones by 13% in the median and were mostly too high, most of all in the magnets Fe and FeSn, at 1.7 and 2.6 times the measured."}, "notes": ["BoltzTraP2 interpolated the bands from 1050 irreducible k-points. The sums over the Fermi surface are at 300 K, without spin–orbit coupling. The plasma frequency is Drude's, unscreened. All electrons are taken to have one mean free path λ, which isn't calculated. Correlations that make electrons heavier are left out.", "In reality an actinide's 5f bands are much changed by spin–orbit coupling and by correlation, which are left out, so these figures are only a rough guide wherever those bands reach the Fermi level.", "These are the figures of the magnetic order that is given, and can change much with that order.", "The remaining notes are on the crystal's structure and ground state.", "A partly filled 5f shell has several states in r²SCAN, and a calculation can end in one that is up to 0.1 eV per atom above the lowest, with another gap and another ranking of the magnetic orders. In our tests, r²SCAN's volumes for metals with moments on uranium ran from 4% too small to 7% too large. In our tests against measurement, r²SCAN bound uranium's carbides too weakly, by 0.05 to 0.3 eV per atom, and most where they have least carbon.", "DFT can miss strong correlation in the 5f bands of uranium, so the real states at the Fermi level may be quite different.", "r²SCAN can give a metal moments that are too large, or that the real one lacks, and can choose the wrong order."], "caution": "The crystal's structure or ground state is in some doubt; see the notes after the results.", "values": {"plasma_frequency_eV": 1.84, "rms_fermi_velocity_1e5_m_per_s": 1.64, "resistivity_times_mean_free_path_1e-16_ohm_m2": 25.4, "lowest_plasma_frequency_eV": 1.28, "highest_plasma_frequency_eV": 2.22, "resistivity_times_mean_free_path_along_best_axis_1e-16_ohm_m2": 17.2, "resistivity_times_mean_free_path_along_worst_axis_1e-16_ohm_m2": 47.4}, "structure": {"cell": {"a": 5.689, "b": 3.248, "c": 10.977}, "sites": [["U", "4c", 0.0791, 0.25, 0.1421], ["Mo", "4c", 0.4217, 0.25, 0.8986], ["C", "4c", 0.1656, 0.25, 0.7549], ["C", "4c", 0.2474, 0.25, 0.4915]], "relaxed_in": "r²SCAN", "starting_structure": "a measured one from the Crystallography Open Database"}, "ground_state": {"method": "r²SCAN", "program": "dft", "energy_above_hull_meV_per_atom": 0, "magnetic_order": "antiferromagnetic"}, "notes_on_the_results": {"notes": ["The plasma frequency is 2.22 eV along b, 1.91 along c and 1.28 along a, with a root mean square of 1.84. On their own k-mesh, these sums have 0.61 states per eV and atom at the Fermi level.", "The resistivity times λ is 17.2 × 10⁻¹⁶ Ω m² along b, 25.7 along c and 47.4 along a, with a harmonic mean of 25.4.", "The remaining notes are on the crystal's structure and ground state.", "The ground state's moments on uranium are the spins alone, without the orbital moments that spin–orbit coupling brings. The real moments on uranium, and their order, may be quite different, and in many such metals they vanish.", "Spin–orbit coupling takes the ground state's density of states at the Fermi level from 0.61 to 0.76 per eV per atom."]}, "run_times": {"this_property": ["r²SCAN single point with band energies, 14 runs (32 atoms, 256 k-points, spin-polarised): from 3.3 min (bands at 59 k-points) to 5.1 min (bands at 263 k-points) on 16 vCPUs (AMD EPYC), summing to 61 min.", "BoltzTraP2, band interpolation and Boltzmann transport, 4 runs (32 atoms, 38 bands): from 6 s (59 irreducible k-points) to 11 s (1,050 irreducible k-points) on 4 vCPUs (AMD EPYC), summing to 31 s.", "Together these used 16 vCPU-hours."]}}